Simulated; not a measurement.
{"formula": "SrMoON2", "space_group": "P2_1/c", "property": "effective masses", "method": {"name": "r²SCAN without spin–orbit coupling or phonons, as the bare bands' conductivity masses, averaged over each edge's carriers at 300 K", "program": "The DFT code and BoltzTraP2 26.3.1"}, "notes": ["A carrier's mass is the harmonic mean over directions.", "The distance to the next band is the least at one k-point, among the states within 0.1 eV of the edge."], "caution": "Some of these results are doubtful; see the notes after them.", "structure": {"cell": {"a": 8.027, "b": 8.225, "c": 11.302, "beta": 135.06}, "sites": [["Sr", "4e", -0.0045, 0.23, 0.5002], ["Sr", "4e", 0.4758, 0.2451, 0.9953], ["Mo", "4e", 0.0373, 0.5263, 0.2803], ["Mo", "4e", 0.4833, 0.0208, 0.2622], ["O", "4e", 0.2467, 0.0255, 0.755], ["O", "4e", 0.2405, 0.0367, 0.5076], ["N", "4e", 0.0369, 0.7418, 0.2734], ["N", "4e", 0.2647, 0.004, 0.2671], ["N", "4e", 0.2413, 0.0123, 0.002], ["N", "4e", 0.4702, 0.7334, 0.2274]], "relaxed_in": "r²SCAN", "starting_structure": "a calculated one from the Open Quantum Materials Database"}, "values": {"electron_mass_mₑ": 0.9, "electron_masses_by_direction_mₑ": {"at 3° from c": 0.58, "at 3° from the normal to the bc plane": 0.64, "along b": 17}, "electron_density_of_states_mass_mₑ": 1.6, "effective_density_of_conduction_states_at_300_K_per_cm3": 5e+19, "conduction_bottom_at": "Γ", "distance_to_the_next_conduction_band_eV": 0.0, "hole_mass_mₑ": 1.3, "hole_masses_by_direction_mₑ": {"at 6° from the normal to the ab plane": 0.91, "along b": 1.2, "at 6° from a": 2.4}, "hole_density_of_states_mass_mₑ": 1.3, "effective_density_of_valence_states_at_300_K_per_cm3": 3.9e+19, "valence_top_at": "Γ", "distance_to_the_next_valence_band_eV": 0.01}, "ground_state": {"method": "r²SCAN", "program": "dft", "energy_above_hull_meV_per_atom": 6, "magnetic_order": "none"}, "notes_on_the_results": {"notes": ["The gap of these bands, 0.84 eV, is well under HSE06's with spin–orbit coupling, 1.48, so their edges may be other states than the real ones, or have other shapes.", "The remaining notes are on the crystal's structure and ground state.", "At its size, the gap in r²SCAN is typically 20 to 40% too narrow, by our tests, and can be under half the real one."], "on_the_method": {"known_error": "These bands' gap is far from HSE06's, which our tests don't cover, and a light band's mass can then be off by a factor of two or more."}}, "run_times": {"this_property": ["r²SCAN single point with band energies, 5 runs (40 atoms, 48 k-points): from 39 s (bands at 36 k-points) to 2.3 min (bands at 206 k-points) on 16 vCPUs (Intel Xeon), summing to 7.8 min.", "BoltzTraP2, band interpolation and Boltzmann transport (40 atoms, 7 bands, 473 irreducible k-points): 5 s on 4 vCPUs (AMD EPYC).", "Together these used 2.1 vCPU-hours."]}}